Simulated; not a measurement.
{"material": "amorphous Si₉₁C₉ at 2.411 g/cm³", "family": "covalent amorphous films", "design": {"base": "Si", "second": "C", "second_percent": 9, "third": null, "third_percent": 0, "fourth": null, "fourth_percent": 0, "packing": 102}, "nominal_atomic_percent": {"C": 9.0, "Si": 91.0}, "method": "One cell of this glass, which learned potentials quenched from the melt and DFT then relaxed. One cell's values scatter about the glass's. Springs hindered gas molecules from forming while it was hot, and where there is Si they also hinder any O from bonding to C or H. The density is an input. So fast a quench leaves far more dangling bonds than a real film has, and the composition may really crystallise or unmix. VASP then calculated the cells in r²SCAN+rVV10 at one k-point, without spin. A cell counts as relaxed if no force is over 0.15 eV/Å. A learned potential proposes how the ions follow a strain or a field, and directions in which it slides are pinned. That can leave one cell's modulus a fifth too high. The moduli are Voigt's averages, an upper bound. Neighbours are counted within 0.4 Å of the sum of their covalent radii but not across four-membered rings, and their means are over the atoms other than hydrogen. The mean bond length averages each kind of bond's median, and leaves out bonds to hydrogen. The formation energy is from the elements' crystals and molecules, whose runs had their own cutoff and k-meshes, with no correction. The electrons' responses are plain r²SCAN's. The spectrum is of independent electrons on a finer mesh, with the empty bands raised by HSE06's shift. The index is at 633 nm, from ε∞ in a finite field, with that spectrum's dispersion. A defect's absorption can pull a cell's index below √ε∞.", "check_against_measurements": {"summary": "Against measurements on deposited films, at their measured densities, this method's mean error, and its root-mean-square error in a change, were: Young's modulus 15% high and 31% (9 cases, and 4 with no value); index 31% high and 76% (10 cases, and 7 with no value); dielectric constant κ 4% low and 23% (13 cases, and 1 with no value). Over amorphous materials of all sorts, they were 1% high and 2% for 50 bond lengths, and 1% high and 13% for 53 coordination numbers. The index did no better than predicting no change. No formation energy or thermal conductivity was compared.", "properties": {"Young's modulus": {"bar": "missed, with an error in a change of 31%, against a bar of 22% and 143% for predicting no change", "least_change_taken_as_resolved": "37%"}, "dielectric constant κ": {"bar": "missed, with an error in a change of 23%, against a bar of 15% and 40% for predicting no change", "least_change_taken_as_resolved": "27%"}, "mean bond length": {"bar": "missed, with an error in a change of 2.7% among films, against a bar of 2% and 22% for predicting no change", "least_change_taken_as_resolved": "4%"}, "mean coordination number": {"bar": "missed, with an error in a change of 13% (15% among films), against a bar of 10% and 69% for predicting no change", "least_change_taken_as_resolved": "17%"}}, "failed": {"refractive index": "an error in a change of 76%, against a bar of 3.5% and 18% for predicting no change"}}, "atoms_in_the_cell": {"C": 9, "Si": 91}, "density_g_per_cm3": 2.411, "youngs_modulus_gpa": 133.912, "mean_coordination": 3.92, "mean_bond_length_angstrom": 2.286, "formation_energy_ev_per_atom": 0.28, "pressure_gpa": -0.921, "static_dielectric_constant": 17.216, "refractive_index": 4.494, "bulk_modulus_gpa": 81.434, "shear_modulus_gpa": 54.616, "electronic_dielectric_constant": 15.899, "hse06_gap_between_levels_at_gamma_ev": 0.731, "failures": [], "structure_from_the_learned_potential": {"cubic_cell_side_angstrom": 12.242, "positions_angstrom": {"C": [[1.327, 8.907, 4.553], [5.177, 6.881, 5.119], [4.207, 9.961, 5.24], [3.505, 7.943, 2.83], [6.327, 8.731, 2.913], [2.57, 10.916, 2.749], [1.219, 4.298, 2.074], [1.44, 11.865, 5.405], [10.193, 6.519, 5.186]], "Si": [[7.546, 10.767, 9.125], [6.906, 7.258, 5.758], [3.75, 12.191, 2.153], [7.594, 5.508, 8.688], [2.729, 2.759, 9.805], [6.933, 7.682, 11.637], [6.291, 2.194, 2.532], [9.829, 10.439, 0.84], [2.583, 7.859, 7.545], [11.656, 7.276, 11.983], [6.359, 2.787, 6.29], [10.949, 7.352, 6.729], [2.461, 10.464, 4.567], [7.109, 2.403, 9.347], [0.572, 5.734, 3.135], [5.933, 9.15, 8.52], [6.954, 11.215, 0.108], [6.142, 0.332, 9.375], [5.076, 0.023, 11.483], [5.456, 11.419, 5.344], [4.827, 8.445, 4.09], [2.935, 10.976, 8.72], [11.468, 7.359, 2.114], [2.16, 7.336, 3.975], [0.228, 4.367, 6.822], [8.407, 3.329, 2.322], [1.985, 1.134, 6.399], [7.414, 3.356, 11.432], [8.011, 5.647, 10.949], [11.347, 5.031, 4.808], [5.409, 5.463, 3.834], [0.67, 8.669, 6.331], [1.755, 6.867, 11.626], [2.581, 4.547, 6.55], [5.758, 0.021, 3.206], [5.804, 10.257, 1.916], [11.195, 5.639, 8.356], [2.556, 5.101, 0.885], [11.213, 3.577, 11.387], [3.132, 6.779, 9.633], [3.467, 3.193, 12.016], [12.044, 3.167, 1.313], [9.958, 7.889, 3.901], [11.732, 9.612, 11.81], [8.453, 5.76, 5.003], [0.539, 0.668, 3.998], [5.863, 4.062, 8.195], [3.428, 6.56, 5.798], [0.008, 2.083, 7.385], [8.548, 3.577, 5.862], [0.779, 11.37, 2.278], [4.917, 8.275, 10.419], [6.457, 7.267, 1.664], [9.005, 0.216, 12.233], [10.518, 0.965, 4.452], [7.761, 10.876, 5.111], [1.758, 2.716, 3.089], [10.001, 0.133, 10.099], [10.635, 10.099, 4.779], [5.454, 0.738, 7.136], [10.824, 10.087, 9.672], [9.3, 2.543, 0.262], [0.061, 11.024, 6.436], [7.595, 5.521, 2.807], [9.331, 11.454, 3.4], [9.982, 3.177, 4.051], [12.236, 9.336, 3.249], [0.368, 2.483, 9.708], [8.929, 10.911, 7.156], [3.604, 4.588, 8.674], [10.445, 5.71, 10.717], [3.309, 9.484, 1.769], [0.464, 0.776, 0.591], [3.385, 0.984, 8.27], [0.074, 0.362, 10.527], [1.945, 9.242, 12.089], [8.228, 9.632, 11.227], [2.539, 1.61, 1.16], [3.664, 10.302, 10.857], [0.58, 11.001, 8.794], [4.246, 6.4, 2.013], [9.268, 1.889, 8.539], [10.341, 0.626, 6.792], [9.661, 8.845, 7.943], [2.98, 2.795, 5.06], [7.724, 8.759, 4.165], [4.057, 9.597, 7.139], [9.411, 4.198, 7.942], [5.558, 2.302, 0.242], [5.158, 3.213, 4.356], [7.594, 7.682, 7.895]]}}, "structure_relaxed_by_dft": {"cubic_cell_side_angstrom": 12.242, "positions_angstrom": {"C": [[1.352, 8.894, 4.54], [5.166, 6.839, 5.118], [4.24, 9.943, 5.24], [3.515, 7.947, 2.809], [6.328, 8.729, 2.917], [2.619, 10.939, 2.741], [1.224, 4.325, 2.062], [1.453, 11.833, 5.388], [10.18, 6.49, 5.217]], "Si": [[7.592, 10.735, 9.138], [6.898, 7.207, 5.769], [3.699, 0.103, 2.338], [7.566, 5.508, 8.698], [2.699, 2.754, 9.783], [6.915, 7.689, 11.649], [6.299, 2.183, 2.518], [9.827, 10.578, 0.854], [2.605, 7.843, 7.526], [11.618, 7.267, 12.003], [6.359, 2.793, 6.292], [10.95, 7.324, 6.751], [2.492, 10.442, 4.563], [7.084, 2.429, 9.376], [0.57, 5.752, 3.137], [5.948, 9.152, 8.52], [6.934, 11.238, 0.09], [6.215, 0.313, 9.327], [5.107, 0.054, 11.374], [5.495, 11.408, 5.329], [4.828, 8.412, 4.091], [2.936, 10.991, 8.696], [11.453, 7.406, 2.143], [2.171, 7.331, 3.948], [0.192, 4.338, 6.828], [8.409, 3.32, 2.334], [1.985, 1.107, 6.385], [7.42, 3.375, 11.457], [7.982, 5.655, 10.954], [11.343, 5.018, 4.805], [5.391, 5.433, 3.816], [0.691, 8.62, 6.322], [1.721, 6.9, 11.632], [2.555, 4.536, 6.551], [5.794, 0.008, 3.175], [5.808, 10.238, 1.895], [11.18, 5.625, 8.38], [2.551, 5.114, 0.858], [11.235, 3.561, 11.393], [3.113, 6.789, 9.63], [3.456, 3.21, 11.982], [11.973, 3.236, 1.353], [9.927, 7.888, 3.954], [11.709, 9.611, 11.852], [8.442, 5.713, 5.056], [0.555, 0.653, 3.972], [5.833, 4.065, 8.191], [3.406, 6.53, 5.775], [0.008, 2.038, 7.344], [8.548, 3.538, 5.881], [0.823, 11.377, 2.235], [4.905, 8.298, 10.43], [6.465, 7.253, 1.668], [8.958, 0.292, 12.206], [10.552, 0.953, 4.414], [7.794, 10.826, 5.14], [1.746, 2.719, 3.084], [10.008, 0.155, 10.093], [10.679, 10.033, 4.779], [5.452, 0.738, 7.135], [10.816, 10.091, 9.678], [9.32, 2.577, 0.28], [0.098, 10.93, 6.411], [7.609, 5.516, 2.847], [9.369, 11.4, 3.407], [9.985, 3.159, 4.071], [0.031, 9.396, 3.227], [0.335, 2.482, 9.674], [8.993, 10.915, 7.18], [3.581, 4.593, 8.673], [10.423, 5.696, 10.737], [3.368, 9.503, 1.762], [0.438, 0.829, 0.593], [3.37, 0.994, 8.247], [0.092, 0.359, 10.532], [1.949, 9.267, 12.116], [8.217, 9.634, 11.247], [2.545, 1.624, 1.126], [3.646, 10.34, 10.859], [0.581, 10.991, 8.785], [4.252, 6.391, 1.984], [9.228, 1.925, 8.542], [10.26, 0.702, 6.774], [9.684, 8.83, 7.956], [2.975, 2.79, 5.051], [7.711, 8.719, 4.198], [4.08, 9.588, 7.144], [9.386, 4.213, 7.953], [5.547, 2.325, 0.219], [5.156, 3.191, 4.356], [7.605, 7.677, 7.896]]}}, "run_times": ["melt and quenches on learned NEPs in LAMMPS, and an anneal on PET-MAD-S 1.6, 6 runs (100 atoms): 4,130 to 4,977 s each on 4 vCPUs (AMD EPYC).", "r²SCAN+rVV10 relaxation in VASP, 6 runs (100 atoms): 490 to 2,488 s each on 16 vCPUs (AMD EPYC, Intel Xeon).", "r²SCAN response to a field in VASP, with no result: 65 s on 16 vCPUs (AMD EPYC).", "r²SCAN+rVV10 elastic constants in VASP, 5 runs (100 atoms): 734 to 2,072 s each on 16 vCPUs (AMD EPYC).", "HSE06 levels in VASP, 4 runs (100 atoms): 106 to 134 s each on 16 vCPUs (AMD EPYC).", "r²SCAN optical spectrum in VASP, 4 runs (100 atoms): 383 to 642 s each on 16 vCPUs (AMD EPYC, Intel Xeon).", "r²SCAN response to a field in VASP, 3 runs (100 atoms): 1,347 to 3,121 s each on 16 vCPUs (AMD EPYC).", "r²SCAN+rVV10 force constants in VASP, with no result: 447 s on 16 vCPUs (AMD EPYC).", "r²SCAN+rVV10 elastic constants in VASP, with no result: 249 s on 16 vCPUs (Intel Xeon).", "r²SCAN+rVV10 force constants in VASP, 2 runs (100 atoms): 549 to 670 s each on 16 vCPUs (AMD EPYC, Intel Xeon)."]}